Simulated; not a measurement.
{"what": "the Hf 4f and O 1s XPS lines at a defect", "defect": "a vacancy of O", "place": "2.9 Å into the amorphous HfSiO₄ from interface 2, the lower (001) face of Si under HfSiO₄", "stack": "HfSiO₄ on Si(001)", "series": ["XPS lines: the O vacancy in a stack of HfSiO₄ on Si(001), by its depth at interface 2, the lower (001) face of Si under HfSiO₄"], "model": "The clean cell has 234 atoms and is 10.9 × 10.9 Å in the plane. It repeats 17 Å of Si and 16 Å of amorphous HfSiO₄, with no vacuum. The cell is a periodic stack of 17 Å of Si(001), at its own r²SCAN lattice in the plane, and 16 Å of amorphous HfSiO₄, of about 5.5 g/cm³. The channel's two faces have 24 Si–O and 4 Si–H bonds, and 2 Si–Si between their own atoms. The film has just enough oxygen to close every shell. The learned potentials NEP89 and PET-MAD melted the film and cooled it over about 160 ps, with restraints that kept the faces' chosen bonds, the layers and a small dipole, and kept it from crystallising. It was chosen from several such quenches for a clean gap and a weak field in the channel, in r²SCAN. r²SCAN made and undid 24 defects in it, to let it settle, and relaxed its atoms and its period. A real interface has many local structures, and this is only one model.", "method": "XPS binding energies by ΔSCF in VASP 6.6.1, with plane waves to 420 eV and PAW potentials, in the screened hybrid HSE06, the meta-GGA r²SCAN and the GGA PBEsol, each self-consistent. A binding energy is the total energy with one core electron taken from one atom, less the ground state's, with the atoms held. The valence electrons relax about the hole. The hole is spherical and has no spin, and the other core electrons are frozen, so there are no multiplets, spin–orbit splittings, satellites or widths. The structures were relaxed beforehand in our DFT code's HSE06. The runs have the one k-point (¼, ¼, ¼). The electron leaves the cell, and the hole's periodic images are removed by this study's own solution of Komsa and Pasquarello's model, with the layers' calculated optical permittivities. That leaves a lone hole at its nearest interface, with the thick layer on each side going on for ever, and with any layer of under 8.5 Å between them as it is. No layer has free carriers. The defect has the lowest form that a search found near its site, from starts that were built by rule or proposed by learned potentials. It's named as it was built, and its bonds show what it became. Only a few of the added and near atoms have a hole. Most near ones were picked for a bond to an added atom or for the largest change of their potential in our DFT code, so they aren't typical. Each charge has the spin that a search for lower electronic states found in our DFT code, and keeps it with the hole. Of the charges that stayed at the defect, those given are up to three that HSE06 has lowest as the Fermi level crosses the gap of Si, with the one at its top, and the neutral one of a bare O vacancy. None under −4 was tried, and those over +4 only for some impurities and added protons. The defect's own images are removed by that model too, with static permittivities, and its cell is lined up with the clean stack at the far atoms. The PAW files are H, Hf_sv_GW, O and Si_GW. VASP's warning from BRMIX comes once, as a charged cell's run starts from neutral atoms' densities, and is harmless there. Where mixing didn't settle, a run went on by direct minimisation, and any error from FEXCP is that first try's.", "known_errors": "Against measurements, this study's HSE06 values (r²SCAN's at metals) were off on average by 0.32 eV (28.4%) in 55 shifts of atoms at interfaces or defects (with the right sign in 50 of the 51 of 0.3 eV or more), 0.33 eV (12.1%) in 16 shifts between layers (with the right sign in 16 of the 16 of 0.3 eV or more) and 0.42 eV (42% of a typical shift of 1 eV) in 38 lines counted from another element's or from a metal's Fermi level. Our marks are 25% with nine right signs in ten for each of the first two groups, and 0.5 eV for the third. By those, the first misses. Without GeO₂'s values, whose miss led us to change Ge's PAW file, the first group was 0.29 eV (26.6%) off, and the first misses. 49 more measured values have no calculated one. A measured peak's assignment to a bonding is itself often inferred, and some were measured on another shell, as Ga's and Ge's 3d. Of the shifts in the first two groups, O's 12 were 0.50 eV (32.1%) off. As a test of the frozen core, HSE06's shifts between gas molecules were set against all-electron ΔSCF in PySCF: Hf 4f was, on average over 3 shifts, 0.29 eV (21%) too large; O 1s was, on average over 15 shifts, 0.02 eV (1%) off. In r²SCAN, a cell of twice the area moved six shifts in three clean stacks by up to 0.04 eV (4% of a shift of 1 eV), and a 4 × 4 mesh of k-points by up to 0.01. A shift between two layers includes this model's interface dipole. Its error can only be judged from the band offsets, which have the functional's own error too. Over this study's defects the size checks average 0.02, 0.03 and 0.07 eV at charges 0, ±1 and ±2 (about 9, 3 and 6% of the initial-state changes), though far-reaching forms have none. At ±3 and ±4, where few have one, the correction for the defect's images averages 0.4 eV (25%). No higher charge has one, so those are the least sure. ", "notes": ["With the defect in charge 0, the vacancy has shifted by one site; O122 lies 1.9 Å from its own site in the clean stack; 4 bonds beyond the defect's own atoms have formed or broken, so the changes include a rearrangement of the stack.", "A hole and its periodic images can pull an empty level under the filled ones, and the lowest state then has electrons in that level, which sudden photoemission need not put there. Where that happened or was likely, or the run didn't settle, the value is instead that of the state which direct minimisation reaches from the ground state's orbitals, with no empty bands, of which VASP warns. That is so in HSE06, r²SCAN and PBEsol for Hf144 in the clean stack and Hf152 in the clean stack, and in r²SCAN and PBEsol for Hf230 in the clean stack, O234 in charge +2 and O122 in charge +2, and in PBEsol for Hf230 in charge 0.", "No value is given where a run didn't converge or gave no result. That is so in HSE06 for Hf230 in charge +2.", "No value is given where the hole pulls an empty level under the filled ones, and draws electrons into it, which sudden photoemission need not do. That is so in r²SCAN and PBEsol for Hf230 in charge +2."], "conventions": "A shift is positive where the binding energy is higher, and counts from a layer's mean line in the clean stack: Hf 4f and O 1s from that of the amorphous HfSiO₄. A mean line is that of the layer's regular inner atoms, with their mean initial state and the mean screening of up to three of them. A shift's initial-state part is that of the core's Kohn–Sham level in the ground state, and its final-state part is the rest, which comes from how the hole is screened. Each binding energy is calculated as a difference from the same line in a gas, and put on an absolute scale by the measured O 1s at 539.9 eV in H₂O (as given in Huang, J. Chem. Theory Comput., 20, 7990, 2024). A shift uses no measured value. The valence edge of Si is its bulk's, at the layer's middle in the clean stack, in each functional's own bands, and a crystal's includes spin–orbit coupling. Its distance from this cell's last filled level is our DFT code's, with r²SCAN's for PBEsol. A measurement from the Fermi level is higher by that level's height over the edge. An IAO charge is an atom's charge in our DFT code's intrinsic atomic orbitals, in HSE06, without the hole. Atoms keep their numbers in the clean stack. A depth counts from the plane that divides two layers, which an interface's own atoms can lie on either side of. Interface 1 is the upper (001) face of Si under HfSiO₄. Interface 2 is the lower (001) face of Si under HfSiO₄. Added atoms follow the last. A change is an atom's binding energy with the defect, less its own in the clean stack. Places in Å count from the defect's centre, with z across the layers. In the model of the images the defect is three Gaussian charges of either sign, at that centre and 4 Å above and below it, which add up to its own and are fitted to the far atoms' levels.", "mean_lines_of_the_clean_stack": [{"line": "Hf 4f", "layer": "amorphous HfSiO₄", "inner_atoms": 13, "of_which_a_hole_counts_in_the_mean": 3, "shift_eV": "the zero", "Hf 4f binding energy from the valence edge of Si, less that of gaseous HfF₄ from the vacuum, eV": {"HSE06": -8.24, "r²SCAN": -7.96, "PBEsol": -7.85}, "standard_deviation_of_their_initial_state_shifts_in_PBEsol_eV": 0.38, "slope_of_the_layer's_initial_state_shifts_along_z_in_PBEsol_eV_per_nm": 0.19, "part of the line that is screening by the other layers, in the continuum model, eV": -0.15}, {"line": "O 1s", "layer": "amorphous HfSiO₄", "inner_atoms": 56, "of_which_a_hole_counts_in_the_mean": 3, "shift_eV": "the zero", "O 1s binding energy from the valence edge of Si, eV": {"HSE06": 531.21, "r²SCAN": 531.48, "PBEsol": 531.69}, "standard_deviation_of_their_initial_state_shifts_in_PBEsol_eV": 0.43, "slope_of_the_layer's_initial_state_shifts_along_z_in_PBEsol_eV_per_nm": 0.19, "part of the line that is screening by the other layers, in the continuum model, eV": -0.12}], "the_same_atoms_in_the_clean_stack": [{"atom": "Hf230", "place": "2.0 Å into the amorphous HfSiO₄ from interface 2", "bonds_angstrom": {"O119": 1.925, "O210": 2.015, "O229": 2.056, "O160": 2.101, "O122": 2.145, "O137": 2.242}, "iao_charge": 1.6, "Hf 4f shift, eV": {"HSE06": -0.41, "r²SCAN": -0.39, "PBEsol": -0.41}, "parts_of_PBEsol's_shift_eV": {"initial_state": -0.18, "final_state": -0.23}}, {"atom": "O234", "place": "3.3 Å into the amorphous HfSiO₄ from interface 2", "bonds_angstrom": {"Si211": 1.612, "Hf224": 1.971}, "bond_angles_degrees": [119], "iao_charge": -0.84, "O 1s shift, eV": {"HSE06": -0.63, "r²SCAN": -0.61, "PBEsol": -0.59}, "parts_of_PBEsol's_shift_eV": {"initial_state": -0.52, "final_state": -0.07}}, {"atom": "O122", "place": "0.7 Å into the amorphous HfSiO₄ from interface 2", "bonds_angstrom": {"Si4": 1.647, "Hf230": 2.145, "Hf179": 2.187}, "bond_angles_degrees": [92, 120, 140], "iao_charge": -0.83, "O 1s shift, eV": {"HSE06": -0.42, "r²SCAN": -0.42, "PBEsol": -0.39}, "parts_of_PBEsol's_shift_eV": {"initial_state": 0.2, "final_state": -0.59}}], "with_the_defect": [{"charge": "+2", "net_spin_moment_mu_B": 0, "place": "2.8 Å into the amorphous HfSiO₄ from interface 2", "new_bonds_angstrom": {"Hf145–O213": 2.28, "Hf145–O233": 2.66, "Hf145–O234": 2.3}, "broken_bonds_angstrom": {"O128–Hf222": 3.35, "Hf145–O151": 4.18, "Hf145–O210": 3.85, "O200–Hf208": 3.3}, "atoms_with_a_hole": [{"atom": "Hf230", "which": "2.2 Å from the defect's centre", "place": "2.0 Å into the amorphous HfSiO₄ from interface 2", "bonds_angstrom": {"O119": 1.854, "O210": 1.977, "O229": 2.048, "O122": 2.087, "O137": 2.257}, "iao_charge": 1.64}, {"atom": "O234", "which": "5.2 Å from the defect's centre", "place": "3.2 Å into the amorphous HfSiO₄ from interface 2", "bonds_angstrom": {"Si211": 1.668, "Hf224": 2.113, "Hf145": 2.304}, "bond_angles_degrees": [103, 109, 134], "iao_charge": -0.87, "O 1s shift, eV": {"HSE06": 0.8, "r²SCAN": 0.78, "PBEsol": 0.73}, "parts_of_PBEsol's_shift_eV": {"initial_state": 0.98, "final_state": -0.25}, "change_eV": {"HSE06": 1.43, "r²SCAN": 1.4, "PBEsol": 1.32}, "parts_of_PBEsol's_change_eV": {"initial_state": 1.5, "final_state": -0.18}}, {"atom": "O122", "which": "1.9 Å from the defect's centre", "place": "1.2 Å into the amorphous HfSiO₄ from interface 2", "bonds_angstrom": {"Si4": 1.754, "Hf230": 2.087, "Hf179": 2.168}, "bond_angles_degrees": [104, 125, 126], "iao_charge": -0.82, "O 1s shift, eV": {"HSE06": 1.17, "r²SCAN": 1.12, "PBEsol": 1.03}, "parts_of_PBEsol's_shift_eV": {"initial_state": 1.8, "final_state": -0.77}, "change_eV": {"HSE06": 1.59, "r²SCAN": 1.54, "PBEsol": 1.42}, "parts_of_PBEsol's_change_eV": {"initial_state": 1.6, "final_state": -0.18}}], "near_atoms_angstrom": {"O122": [-0.84, -0.52, 1.64], "Hf230": [-1.51, 1.3, 0.87], "O210": [-0.04, 2.61, 0.7], "Hf179": [-1.86, -2.02, 0.45], "O167": [-0.77, 1.35, -2.36], "O137": [-2.84, -0.25, -0.08], "O176": [-0.26, -3.18, -0.19], "O151": [1.41, 0.32, -2.99], "Si4": [-0.19, -0.8, 3.25], "O188": [3.36, 0.3, -0.25], "O229": [-2.4, 2.43, -0.58], "O116": [0.89, -1.93, 2.83], "Si129": [-1.5, 2.66, -1.99], "Si228": [0.67, 3.68, -0.29], "O180": [2.12, 3.2, -0.66], "O119": [-2.61, 1.83, 2.27], "O200": [3.13, -2.29, -0.58], "Hf145": [3.71, 2.18, -0.04], "O234": [-4.99, 1.55, -0.37]}, "PBEsol's initial-state changes of the near atoms' lines, with no hole, eV": {"O122 1s": 1.6, "Hf230 4f": 1.14, "O210 1s": 0.65, "Hf179 4f": 0.7, "O167 1s": 0.42, "O137 1s": 1.08, "O176 1s": 0.64, "O151 1s": -0.25, "Si4 2p": 0.92, "O188 1s": 0.48, "O229 1s": 0.97, "O116 1s": 0.26, "Si129 2p": 0.59, "Si228 2p": 0.65, "O180 1s": 0.83, "O119 1s": 1.3, "O200 1s": 0.02, "Hf145 4f": 0.77}}, {"charge": "0", "net_spin_moment_mu_B": 0, "place": "2.8 Å into the amorphous HfSiO₄ from interface 2", "new_bonds_angstrom": {"Si4–Hf230": 2.81, "Hf145–O213": 2.26, "Hf145–O234": 2.19, "O184–Hf224": 2.38}, "broken_bonds_angstrom": {"Si4–O122": 3.16, "O128–Hf222": 3.61, "O137–Hf230": 3.71, "Hf145–O151": 4.58, "Hf145–O210": 3.64, "O200–Hf208": 3.45}, "atoms_with_a_hole": [{"atom": "Hf230", "which": "2.0 Å from the defect's centre", "place": "1.6 Å into the amorphous HfSiO₄ from interface 2", "bonds_angstrom": {"O122": 1.918, "O119": 1.942, "O210": 1.974, "O229": 2.271, "Si4": 2.807}, "iao_charge": 1.5, "Hf 4f shift, eV": {"HSE06": -1.22, "r²SCAN": -1.19, "PBEsol": -1.04}, "parts_of_PBEsol's_shift_eV": {"initial_state": -0.57, "final_state": -0.47}, "change_eV": {"HSE06": -0.81, "r²SCAN": -0.81, "PBEsol": -0.63}, "parts_of_PBEsol's_change_eV": {"initial_state": -0.39, "final_state": -0.24}}, {"atom": "O234", "which": "5.4 Å from the defect's centre", "place": "3.1 Å into the amorphous HfSiO₄ from interface 2", "bonds_angstrom": {"Si211": 1.686, "Hf224": 2.132, "Hf145": 2.188}, "bond_angles_degrees": [103, 107, 131], "iao_charge": -0.85, "O 1s shift, eV": {"HSE06": 0.24, "r²SCAN": 0.23, "PBEsol": 0.24}, "parts_of_PBEsol's_shift_eV": {"initial_state": 0.49, "final_state": -0.25}, "change_eV": {"HSE06": 0.87, "r²SCAN": 0.84, "PBEsol": 0.82}, "parts_of_PBEsol's_change_eV": {"initial_state": 1.01, "final_state": -0.19}}, {"atom": "O122", "which": "1.2 Å from the defect's centre", "place": "2.5 Å into the amorphous HfSiO₄ from interface 2", "bonds_angstrom": {"Hf230": 1.918, "Hf179": 1.932}, "bond_angles_degrees": [135], "iao_charge": -0.71, "O 1s shift, eV": {"HSE06": -1.43, "r²SCAN": -1.4, "PBEsol": -1.29}, "parts_of_PBEsol's_shift_eV": {"initial_state": -0.48, "final_state": -0.81}, "change_eV": {"HSE06": -1.01, "r²SCAN": -0.98, "PBEsol": -0.9}, "parts_of_PBEsol's_change_eV": {"initial_state": -0.68, "final_state": -0.22}}], "near_atoms_angstrom": {"O122": [-0.98, -0.54, 0.3], "Hf230": [-1.16, 1.11, 1.26], "O167": [-0.75, 1.01, -2.36], "O210": [0.14, 2.55, 0.87], "Hf179": [-2.06, -2.12, 0.09], "O188": [3.01, 0.28, -0.06], "O229": [-2.33, 2.05, -0.43], "Si129": [-1.46, 2.28, -1.81], "Si4": [-0.17, -0.48, 3.35], "O116": [0.86, -1.72, 2.85], "O176": [-0.34, -3.46, -0.35], "Si140": [3.23, -0.9, -1.13], "O157": [2.47, -0.57, -2.51], "O200": [2.69, -2.29, -0.6], "Si228": [0.74, 3.51, -0.26], "O137": [-3.65, -1.05, -0.44], "O180": [2.2, 3.08, -0.66], "Hf145": [3.68, 2.08, 0.17], "O234": [-5.23, 1.26, -0.26]}, "PBEsol's initial-state changes of the near atoms' lines, with no hole, eV": {"O122 1s": -0.68, "Hf230 4f": -0.39, "O167 1s": -0.37, "O210 1s": -0.17, "Hf179 4f": -1.01, "O188 1s": -0.08, "O229 1s": -0.16, "Si129 2p": -0.16, "Si4 2p": -1.03, "O116 1s": -0.56, "O176 1s": -0.48, "Si140 2p": -0.47, "O157 1s": -0.48, "O200 1s": -0.68, "Si228 2p": -0.13, "O137 1s": -1.08, "O180 1s": 0.28, "Hf145 4f": 0.04}}], "agreement_of_the_functionals_on_the_changes": {"margin": 0.1, "all methods": {"on_each_atom's_sign": {"agree": 5, "disagree": 0}, "on_each_pair's_order": {"agree": 9, "disagree": 0, "too_close_to_tell": 1}}, "r²SCAN against HSE06": {"on_each_atom's_sign": {"agree": 5, "disagree": 0}, "on_each_pair's_order": {"agree": 10, "disagree": 0}, "mean_difference": -0.016, "mean_absolute_difference_as_percent_of_the_mean_size": 2.5, "mean_absolute_difference_in_changes_between_atoms_as_percent_of_their_mean_size": 2.6}, "PBEsol against HSE06": {"on_each_atom's_sign": {"agree": 5, "disagree": 0}, "on_each_pair's_order": {"agree": 9, "disagree": 0, "too_close_to_tell": 1}, "mean_difference": -0.008, "mean_absolute_difference_as_percent_of_the_mean_size": 10.9, "mean_absolute_difference_in_changes_between_atoms_as_percent_of_their_mean_size": 12.4}}, "median minutes for one hole on 32 CPUs, with each functional starting from the last one's orbitals": {"PBEsol": 3.4, "r²SCAN": 4.7, "HSE06": 31.4}, "run_times": ["single points of the ground state in VASP, in PBEsol, then r²SCAN, then HSE06, 3 runs (233 to 234 atoms): 2,140 to 3,234 s each on 32 vCPUs (AMD EPYC, Intel Xeon).", "single points with a core hole in VASP, in PBEsol, then r²SCAN, then HSE06, 15 runs (233 to 234 atoms): 1,517 to 8,796 s each on 32 vCPUs (AMD EPYC, Intel Xeon).", "single points with a core hole and no empty bands in VASP, from PBEsol's ground state, in PBEsol, then r²SCAN, 5 runs (233 to 234 atoms): 720 to 1,226 s each on 32 vCPUs (AMD EPYC, Intel Xeon).", "single points with a core hole and no empty bands in VASP, from PBEsol's ground state, in PBEsol, then r²SCAN, then HSE06, 2 runs (234 atoms): 7,949 to 12,968 s each on 32 vCPUs (AMD EPYC).", "single points with a core hole and no empty bands in VASP, from PBEsol's ground state, in PBEsol (233 atoms): 477 s on 32 vCPUs (AMD EPYC)."]}